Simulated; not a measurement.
{"formula": "MgCr2S4", "space_group": "P-3m1", "property": "effective masses", "method": {"name": "r²SCAN+rVV10 without spin–orbit coupling or phonons, as the bare bands' conductivity masses, averaged over each edge's carriers at 300 K", "program": "The DFT code and BoltzTraP2 26.3.1", "known_error": "We have no test on magnets, whose masses depend strongly on the functional."}, "notes": ["A carrier's mass is the harmonic mean over directions.", "The distance to the next band is the least at one k-point, among the states within 0.1 eV of the edge.", "A density-of-states mass is that of one band with both spins which would hold as many carriers.", "The moments are held in their order, which a real crystal may have lost at 300 K. Another order, even of nearly the same energy, can halve or double a heavy mass.", "Coordinates of k are in the reciprocal axes of the conventional cell.", "The remaining notes are on the crystal's structure and ground state.", "Without a U, the gap in r²SCAN+rVV10 of a compound with moments on an open d shell can be several times too narrow.", "r²SCAN+rVV10 can choose the wrong magnetic order, or give one to a crystal that really has none."], "caution": "Some of these results are doubtful; see the notes after them.", "values": {"electron_mass_mₑ": 1.5, "electron_masses_by_direction_mₑ": {"in the ab plane": 1.3, "along c": 2.3}, "electron_density_of_states_mass_mₑ": 4.6, "effective_density_of_conduction_states_at_300_K_per_cm3": 2.5e+20, "conduction_bottom_at": "near k = (0.31, 0.29, 0.11)", "distance_to_the_next_conduction_band_of_its_spin_eV": 0.0, "distance_to_the_conduction_bottom_of_the_other_spin_eV": 0.45, "hole_mass_mₑ": 1.8, "hole_masses_by_direction_mₑ": {"in the ab plane": 1.5, "along c": 2.8}, "hole_density_of_states_mass_mₑ": 3.3, "effective_density_of_valence_states_at_300_K_per_cm3": 1.5e+20, "valence_top_at": "near k = (0.09, 0, 0.11)", "distance_to_the_next_valence_band_of_its_spin_eV": 0.84, "distance_to_the_valence_top_of_the_other_spin_eV": 0.99}, "structure": {"cell": {"a": 3.493, "c": 11.562}, "sites": [["Mg", "1a", 0, 0, 0], ["Cr", "2c", 0, 0, 0.2682], ["S", "2d", "1/3", "2/3", 0.1348], ["S", "2d", "1/3", "2/3", 0.6281]], "relaxed_in": "r²SCAN+rVV10", "starting_structure": "a calculated one from the Materials Project"}, "ground_state": {"method": "r²SCAN+rVV10", "program": "dft", "energy_above_hull_meV_per_atom": 89, "magnetic_order": "ferromagnetic", "kind_of_order_is_decided_in_this_method": false}, "notes_on_the_results": {"notes": ["HSE06 puts the valence top at Γ, so the holes' masses may differ from these.", "The gap of these bands, 0.78 eV, is well under HSE06's, 1.52, but HSE06 can overstate the gaps of such compounds, so either may be the nearer.", "The remaining notes are on the crystal's structure and ground state.", "The crystal lies 89 meV per atom above another structure of this formula, one from the Materials Project in space group Fd-3m.", "The magnetic order is undecided, since the lowest states are too close to rank with confidence.", "The gap depends on the order: in r²SCAN+rVV10 and on the same k-points, another state, with opposed spins and no net moment, has a gap that is 0.06 eV wider."]}, "run_times": {"this_property": ["r²SCAN+rVV10 single point with band energies, 5 runs (7 atoms, 432 k-points, spin-polarised): from 9 s (bands at 69 k-points) to 13 s (bands at 320 k-points) on 16 vCPUs (AMD EPYC), summing to 52 s.", "r²SCAN+rVV10 single point with band energies (7 atoms, 432 k-points, bands at 2 k-points, spin-polarised): 9 s on 4 vCPUs (AMD EPYC).", "BoltzTraP2, band interpolation and Boltzmann transport (7 atoms, 4 bands, 540 irreducible k-points): 14 s on 4 vCPUs (AMD EPYC).", "Together these used 15 vCPU-minutes."]}}